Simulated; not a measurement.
{"step": "Mo((CH3)3CN)(N(CH3)2)* → Mo((CH3)3CN)* + N(CH3)2*", "face": "β-Mo₂N(001)", "about": "Part of a network of reactions for the thermal atomic layer deposition of Mo2N on itself. The slab was cut from the crystal at rev-vdW-DF2's lattice (a = 4.244, c = 7.987 Å), and is 10.3 Å thick, with its lowest 67% of atoms held and Mo and N outermost. In rev-vdW-DF2 it had the lowest surface energy of 12 endings with the film's own formula, of 8 low-index faces that aren't polar, each in its smallest cell. In rev-vdW-DF2's tests of this slab with Cl, CO and an adatom, a finer k-mesh than the energies' moved an energy of adsorption by up to 0.03 eV (1.3%), a wider cell (where the site was the same) by 0.01 eV (0.4%), and more held layers by 0.01 eV (0.6%), where the percentages are of those energies' mean size. In rev-vdW-DF2 3.5% of the bulk crystal's phonon modes are imaginary, down to 125i cm⁻¹, so it may distort, though this slab didn't. By that functional's static energies this ending would take up more N wherever the film is stable, so a lone fragment here binds to a face that would probably be partly covered. Vibrations are taken on a rigid slab, so by the reduced mass the stretch of a bond to one of its N, other than H's, can be a quarter or more too low. The film is taken to be this form of the crystal, though it may grow in another, or be amorphous.", "method": "Plane-wave PAW DFT in our DFT code. rev-vdW-DF2 made the structures and vibrations, from starts that learned potentials proposed, and r²SCAN+rVV10, optB88-vdW and RPBE are single points on those structures. optB88-vdW is close kin to rev-vdW-DF2, so their agreement shows little, and RPBE has no dispersion, so it binds large fragments too weakly. A star marks what is adsorbed. Each fragment is alone in its cell on a clean face, where a film that grows is crowded and rough. Energies are electronic, with no zero-point energy unless they say so. The slab is Mo72N36, with its lowest 72 atoms held, in a cell of 1.08 nm² by 27.5 Å, with a dipole correction. Its k-mesh is 2×2 shifted for structures and 3×3 shifted for energies, which are extrapolated from a Gaussian smearing of 0.2 eV. Each energy had a search for lower electronic states. rev-vdW-DF2's also tested for a magnet, and the other methods have spin only where it found one. Wavenumbers are with the slab held still, so by the reduced mass the stretch of a bond to one of its atoms is too low, by up to about half where that atom is much the lighter. Reactants and products are each at their lowest found, and apart, from runs that aren't among those timed here. Atoms count as bonded within 1.22 times the sum of their covalent radii plus 0.1 Å, and hollows of different stacking aren't told apart.", "search": "The learned potential PET-MAD began 18 scans and 40 guesses with the bonds half made, and refined the lowest, which it also tried at 24 other places. Another learned potential climbed from 32 copies of the lowest tops. DFT tried 3 of the lowest paths, and a lower one may exist. Moves between sites and conformers are taken to be faster than the step. One calculator jumped between all these structures, which is the likely cause of any warning on its trajectory's energy.", "known_errors": ["Against 15 barriers of small molecules on Ru, Rh, Ir and NiAl, derived from measurements (three are those of functionals that match molecular beams, one of them RPBE), the mean absolute error was 0.41 eV (46% of the mean size) in rev-vdW-DF2, 0.50 (55%) in r²SCAN+rVV10, 0.35 (39%) in optB88-vdW and 0.16 (18%) in RPBE. On average rev-vdW-DF2 put the 7 from the gas 0.56 eV (77%) too low, the 5 splittings on the surface 0.29 eV (31%) too low and the 3 recombinations 0.28 eV (22%) too high. In rev-vdW-DF2, 29 differences between them of over 0.2 eV (0.87 on average) were 58% off, and 86% had the right sign. So rev-vdW-DF2 missed our pass mark (0.2 eV and 25%, with differences under 50% off and 85% right in sign). RPBE met it. Trends between faces are barely tested. No measured case had a halogen, a precursor or a large ligand, or was on Mo or a silicide.", "In all 26 whole reactions that were checked against tabulated enthalpies (of metal halides, carbonyls and RuO₄), all four methods put the way from the gaseous precursor to the film too far uphill, by a mean 1.6 to 1.9 eV a molecule (47% to 57% of the mean size). Their spread doesn't show this error, and how it's shared among the steps is unknown.", "A random 162 steps were searched again on PET-MAD alone, about three times as hard and from another seed. In rev-vdW-DF2 its top was over 0.1 eV lower (about 14% of a typical barrier) in 24, and that much higher in 11. Only 10 of the lower ones were converged saddles that lead to the products, and those were at most 0.5 eV lower.", "As a test of the program alone, VASP made r²SCAN+rVV10 single points on the same structures for 1099 steps of smaller fragments without spin. Its barriers differed from our DFT code's by a mean 0.004 eV (0.6% of their mean size), and by at most 0.03."], "outcome": "The top is a saddle that was converged on DFT's forces, with a negative curvature along its mode. DFT relaxations from its two sides gave the structures before and after it. Those could stop at 0.05 eV/Å, so either may be a shelf and no true minimum.", "top_above_the_reactants_eV": {"rev-vdW-DF2": 1.32, "r²SCAN+rVV10": 1.36, "optB88-vdW": 1.32, "RPBE": 1.39, "range": "0.07 eV, 5% of their mean size (0.04 eV without RPBE)"}, "reaction_energy_eV": {"rev-vdW-DF2": 1.15, "r²SCAN+rVV10": 1.24, "optB88-vdW": 1.15, "RPBE": 1.15, "range": "0.09 eV, 8% of their mean size (0.09 eV without RPBE)", "signs": "agree"}, "rates": {"about": "By transition-state theory, at kT/h over the highest in free energy of the top and the two sides, with no tunnelling, diffusion or count of equivalent paths. Where two fragments meet, a constant is per site, and is to be multiplied by both coverages. The adsorbate's atoms vibrate harmonically on a rigid slab, with imaginary modes and those under 50 cm⁻¹ raised to that, which understates the entropy of what is loosely bound.", "°C": [200, 300, 400], "forward": {"rev-vdW-DF2_zero_point_change_to_the_top_eV": -0.07, "rev-vdW-DF2_prefactor_over_the_top_at_300_°C_per_s": "5.6e+12", "log10_rate_constant_per_s": {"rev-vdW-DF2": [-0.5, 1.8, 3.5], "r²SCAN+rVV10": [-1.0, 1.4, 3.1], "optB88-vdW": [-0.6, 1.7, 3.4], "RPBE": [-1.3, 1.2, 2.9], "range": [0.8, 0.6, 0.6], "range_without_RPBE": [0.5, 0.4, 0.4]}}, "backward": {"rev-vdW-DF2_zero_point_change_to_the_top_eV": -0.05, "rev-vdW-DF2_prefactor_over_the_top_at_300_°C_per_s": "3.4e+12", "log10_rate_constant_per_s": {"rev-vdW-DF2": [11.2, 11.5, 11.6], "r²SCAN+rVV10": [11.7, 11.9, 12.0], "optB88-vdW": [11.2, 11.4, 11.6], "RPBE": [10.5, 10.9, 11.1], "range": [1.2, 1.0, 0.9], "range_without_RPBE": [0.5, 0.5, 0.4]}}}, "in_rev-vdW-DF2": {"apart": {"Mo((CH3)3CN)(N(CH3)2)*": "Mo to 4 Mo; N to 1 Mo (×2)", "Mo((CH3)3CN)*": "Mo to 4 Mo; N to 1 Mo", "N(CH3)2*": "N to 2 Mo"}, "along_the_path": {"before": {"eV_against_the_top_on_the_structures_mesh": -1.32, "parting_Mo1–N20_Å": 2.13, "bonded": "Mo to 4 Mo; N to 1 Mo (×2)"}, "top": {"eV_against_the_top_on_the_structures_mesh": 0.0, "parting_Mo1–N20_Å": 2.98, "bonded": "Mo to 4 Mo; N to 1 Mo (×2)"}, "after": {"eV_against_the_top_on_the_structures_mesh": -0.11, "parting_Mo1–N20_Å": 3.62, "bonded": "Mo to 4 Mo; N to 1 Mo; N to 2 Mo"}}, "at_the_top": {"bonds_to_the_slab_Å": {"Mo1–Mo(s)": [2.59, 2.74, 2.79, 2.82], "N15–Mo(s)": [2.03], "N20–Mo(s)": [2.19]}, "own_bonds_Å": {"C2–C6": 1.54, "C6–C7": 1.54, "C6–C11": 1.54, "Mo1–N15": 1.87, "C6–N15": 1.47, "C16–H19": 1.15, "C16–N20": 1.45, "N20–C21": 1.46}, "bader_charge_e": -0.8, "bader_charges_e": {"Mo1": 0.54, "C2": 0.0, "C6": 0.37, "C7": 0.02, "C11": 0.02, "N15": -1.08, "C16": 0.27, "N20": -1.06, "C21": 0.31}, "work_function_eV": {"clean": 4.15, "with_it": 3.13}, "d_band_centre_of_the_bonded_atoms_when_clean_eV": -0.3, "largest_move_of_a_slab_atom_Å": 0.21, "wavenumbers_cm-1": "102i 43 57 75 93 96 127 132 168 201 212 224 242 254 278 287 288 306 310 317 353 391 487 488 499 657 773 886 890 892 925 974 989 991 1009 1046 1082 1119 1155 1160 1189 1193 1309 1324 1334 1351 1353 1377 1406 1406 1416 1421 1427 1429 1440 1449 1455 2412 2804 2835 2877 2881 2890 2904 2914 2955 2963 2968 2977 2994 3011 3015", "structure_Å": "Mo1 0.00 0.00 1.55; C2 0.94 1.44 4.21; H3 1.26 1.91 5.15; H4 -0.15 1.58 4.11; H5 1.17 0.37 4.27; C6 1.66 2.08 3.00; C7 3.18 1.87 3.15; H8 3.70 2.36 2.31; H9 3.55 2.31 4.08; H10 3.43 0.80 3.13; C11 1.34 3.58 2.94; H12 1.63 4.08 3.88; H13 1.93 4.05 2.13; H14 0.27 3.74 2.76; N15 1.21 1.41 1.78; C16 -0.73 -2.38 2.60; H17 -0.91 -3.10 3.42; H18 0.24 -2.61 2.13; H19 -0.64 -1.38 3.17; N20 -1.81 -2.36 1.63; C21 -3.06 -2.15 2.36; H22 -3.14 -1.12 2.77; H23 -3.15 -2.86 3.21; H24 -3.93 -2.35 1.71; Mo(s) 1.45 1.64 -0.23; Mo(s) -1.55 -1.39 -0.32; Mo(s) 1.43 -1.23 -0.24; Mo(s) -1.47 1.51 -0.20"}}, "doubts": ["Some of these results are doubtful; see the notes after them."], "notes_on_the_results": {"doubts": ["Mo((CH3)3CN)(N(CH3)2)* had the program's warning on its electronic state: density in vacuum.", "Mo((CH3)3CN)* had the program's warning on its electronic state: density in vacuum.", "The top had the program's warning on its electronic state: density in vacuum."]}, "run_times": ["a search for a fragment's poses with the learned potential PET-MAD (132 atoms): 1,685 s on 16 vCPUs (Intel Xeon).", "a search for a step's saddles with the learned potential PET-MAD (132 atoms): 2,145 s on 16 vCPUs (Intel Xeon).", "rev-vdW-DF2 search for a saddle and its ends in our DFT code, with the learned potential PET-MAD choosing the steps, 2 runs (132 atoms): 1,691 to 2,146 s each on 16 vCPUs (AMD EPYC, Intel Xeon).", "rev-vdW-DF2 relaxation of a slab in our DFT code (108 atoms): 56 s on 16 vCPUs (AMD EPYC).", "rev-vdW-DF2 single point on a slab in our DFT code, with a search for lower electronic states, 3 runs (108 to 132 atoms): 31 to 1,487 s each on 16 vCPUs (AMD EPYC, Intel Xeon).", "r²SCAN+rVV10 single point on a slab in our DFT code, with a search for lower electronic states, 2 runs (108 to 132 atoms): 227 to 264 s each on 16 vCPUs (AMD EPYC).", "optB88-vdW single point on a slab in our DFT code, with a search for lower electronic states, 2 runs (108 to 132 atoms): 94 to 95 s each on 16 vCPUs (AMD EPYC, Intel Xeon).", "RPBE single point on a slab in our DFT code, with a search for lower electronic states, 2 runs (108 to 132 atoms): 122 to 132 s each on 16 vCPUs (AMD EPYC, Intel Xeon).", "searches for saddles and their ends with a learned potential, and not DFT (132 atoms): 56 s on one shared H100.", "rev-vdW-DF2 force constants of an adsorbate by finite differences in our DFT code, 4 runs (132 atoms): 607 to 3,929 s each on 16 vCPUs (AMD EPYC, Intel Xeon)."]}